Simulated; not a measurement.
{"film": "borophosphosilicate glass with three B and two P to 14 Si", "guest": "Al", "charge": "0", "method": "Plane-wave PAW DFT in our DFT code, at Γ, in fixed periodic cells with one added atom of the guest. Many starts were proposed by a learned potential, and r²SCAN found every structure here, with a cutoff of 330 eV, coarse grids and a held total spin. Energies are single points at those structures, with a free spin and the program's search for lower electronic states, in r²SCAN, r²SCAN+rVV10 and PBEsol at 570 eV, and in HSE06 and DD-PBE0 at 510 eV. (The cutoffs are smooth, and the program's warnings quote their upper ends, 10% higher.) Another method may prefer another site, spin or path than r²SCAN's. DD-PBE0 is PBE0 with 1/ε∞ of exact exchange, here 0.46. A full shell with a wide gap was tested for a magnetic state only in r²SCAN. There is no spin–orbit coupling, and no thermal or zero-point term. A cell's highest filled and lowest empty Kohn–Sham levels are given where they lie at the guest, shifted for its images, which can put them outside the gap.", "cells": "The film is modelled by 5 periodic cells, with no surface, which were chosen from 12 for a low energy and a wide gap. Each was built from chosen groups, with no dangling bond, by Wooten, Winer and Weaire's bond switching on our own rough springs, at a chosen 2.18 g/cm³, so its chemistry is assumed, and a deposited film has more defects. The learned potential PET-MAD-S 1.6 then relaxed each, with or without a brief anneal, and kept whichever of 40 or more local disturbances lowered it, and r²SCAN+rVV10 relaxed it to zero stress. This record uses 2 of them.", "check_against_measurements": "This film and charge haven't been checked. In the method's main check, which it missed, singly charged ions' barriers in SiO₂ and As₂Se₃ were about a quarter too low. Six looser comparisons were from 56% too low to 31% too high, and four disputed or doubtful measurements were missed by factors of 2 to 9.", "known_errors": "Cells' barriers scatter by a median 21% of their mean. A missed chain leaves a barrier too high, and a missed site too low. Searched twice as hard from another seed, 11 barriers under 2.8 eV moved by a mean of 7% (37% at worst). Higher ones are usually too high: 11 moved by a mean of 12% (39% at worst), mostly downwards. The RPA, at r²SCAN's structures, differed from 113 full shells' barriers by a mean of 4%, and VASP's r²SCAN from 14 barriers by 1%. In cells four times as large, 9 barriers at charge +1 moved by a mean of 1.4%, and 3 other saddles weren't found again. Real films have rarer and deeper traps, and other defects, than a few small cells do.", "film_alone": {"atoms_in_a_cell": {"Si": 28, "B": 6, "P": 4, "O": 75}, "density_g_per_cm3": 2.26, "r²SCAN_permittivity_at_Γ_as_a_median_of_three_cells": {"static": 3.95, "optical": 2.19}, "gap_at_Γ_eV": {"r²SCAN": 5.89, "r²SCAN+rVV10": 5.76, "PBEsol": 5.25, "HSE06": 7.01, "DD-PBE0": 9.91}}, "definitions": "A cell's barrier is the highest top on the lowest chain of hops found that takes the guest from its lowest site to a site at least 10 Å away, and counts from the lowest site. The search, in r²SCAN, pulled the guest from the low sites in many directions, ran elastic bands between some of them, converged the saddles that mattered, and relaxed to both sides of each. The other methods were run only at the first site and r²SCAN's one or two highest tops, so they can miss their own highest. It's that atom's own barrier, with no field and no other defect. The charge is the whole cell's, and the barrier has no correction for its images. The film's strain energy is that of its atoms as they stand, with the guest taken away, over the untouched film. Its lasting change compares the last site with the first, each emptied and relaxed. Two of the film's atoms count as bonded up to 0.33 Å over their covalent radii's sum, unless both are Si, Ge, B or P and they share two or more N, O or C neighbours. A bond is listed as broken or made only if their distance also changes by over 0.5 Å, and a metal's contacts with metals, Si or Ge aren't listed.", "this_charge's_mean_energy_over_the_stablest_at_mid-gap_eV": {"r²SCAN": 0.59, "HSE06": 0.99}, "mean_barrier_eV": {"r²SCAN": 4.96, "r²SCAN+rVV10": 4.88, "PBEsol": 4.24, "HSE06": 4.92, "DD-PBE0": 5.15}, "methods_spread_percent_of_r²SCAN's": 18, "methods_agree_on_the_cells'_order": true, "rates": {"about": "log₁₀ of the rate a second of such a move, from each method's mean barrier, with an assumed prefactor of 10¹³ a second, no field, and the film and the charge unchanged. An error of 0.2 eV is 1.5 powers of ten at 400 °C.", "100 °C": {"r²SCAN": -54.0, "r²SCAN+rVV10": -52.9, "PBEsol": -44.3, "HSE06": -53.4, "DD-PBE0": -56.6, "r²SCAN's_slowest_and_fastest_cells": [-65.2, -42.8]}, "400 °C": {"r²SCAN": -24.1, "r²SCAN+rVV10": -23.5, "PBEsol": -18.7, "HSE06": -23.8, "DD-PBE0": -25.6, "r²SCAN's_slowest_and_fastest_cells": [-30.3, -17.9]}}, "by_cell": {"cell 1": {"search": "6 paths that a learned potential proposed, 441 pulls (110 of them drawing together atoms of the film that had lost a bond) and 28 bands met 328 sites and 44 converged saddles, in 37,665 force calls, of which the last 2,056 gained little or nothing.", "barrier_eV": {"r²SCAN": 4.13, "r²SCAN+rVV10": 4.07, "PBEsol": 3.41, "HSE06": 4.21, "DD-PBE0": 4.41}, "r²SCAN": {"lowest_site": {"film's_bonds_changed": {"broken": {"P–O": 2}}, "neighbours_Å": "O 1.69, O 1.69, O 1.79, O 1.90", "guest's_Bader_charge_e": 2.59, "cell's_moment_μB": 1.0, "guest's_Hirshfeld_moment_μB": 0.02, "highest_filled_level": {"over_the_film's_valence_edge_eV": 2.54, "share_on_the_guest": 0.01}, "lowest_empty_level": {"over_the_film's_valence_edge_eV": 4.62, "share_on_the_guest": 0.01}, "film's_strain_energy_eV": 9.11, "atoms_within_3.6_Å_of_the_guest_xyz": "O 1.55 0.56 -0.38; O -1.12 1.15 0.53; O -0.65 -1.42 -0.87; O -0.01 -1.26 1.42; P -0.98 -2.36 0.36; B -2.24 1.81 0.22; Si 2.42 1.88 -0.19; Si 0.65 -1.55 2.91; O -2.92 1.48 -0.95; O 2.05 2.62 1.19"}, "highest_top": {"distance_from_the_lowest_site_Å": 5.5, "film's_bonds_changed_since_then": {"broken": {"B–O": 1}, "made": {"B–O": 2, "P–O": 1}}, "neighbours_Å": "O 1.70, O 1.70, O 1.90, O 2.02, O 2.47", "guest's_Bader_charge_e": 2.58, "cell's_moment_μB": 1.0, "guest's_Hirshfeld_moment_μB": 0.02, "film's_strain_energy_eV": 11.6, "atoms_within_3.6_Å_of_the_guest_xyz": "O 0.46 -1.64 -0.08; O -1.35 0.13 1.03; O -0.20 1.62 -0.96; O 1.27 1.30 0.89; O -0.22 -0.32 -2.44; Si 0.96 2.53 -0.21; Si -0.87 1.12 -2.44; O 2.74 -0.75 -0.34; Si 1.97 -2.10 0.14; P -2.66 -0.85 1.12; O -2.04 -2.21 0.57; B -1.50 -2.64 -0.63; O -1.66 -2.00 -1.80; B -0.69 -1.73 -2.84; O -0.02 -1.48 3.08; Si 2.09 1.54 2.35; O -2.44 1.19 -2.36"}, "hops": [{"top_eV": 2.74, "neighbours_at_the_top_Å": "O 1.70, O 1.71, O 1.80, O 2.03", "next_site_eV": 0.79, "neighbours_there_Å": "O 1.75, O 1.83, O 1.85, O 1.88, O 2.02", "guest_moves_Å": 2.3, "film's_largest_move_Å": 2.9, "lesser_sites_passed": 5}, {"top_eV": 3.6, "top_is": "the highest point of a pull or a band, as no saddle converged", "neighbours_at_the_top_Å": "O 1.73, O 1.85, O 1.89, O 1.90, O 1.95", "next_site_eV": 2.26, "neighbours_there_Å": "O 1.72, O 1.85, O 1.88, O 1.90, O 1.93", "guest_moves_Å": 1.3, "film's_largest_move_Å": 1.5, "lesser_sites_passed": 2}, {"top_eV": 4.13, "neighbours_at_the_top_Å": "O 1.70, O 1.70, O 1.90, O 2.02, O 2.47", "next_site_eV": 2.33, "neighbours_there_Å": "O 1.71, O 1.75, O 1.75, O 1.88", "guest_moves_Å": 3.2, "film's_largest_move_Å": 2.1, "lesser_sites_passed": 4}, {"top_eV": 4.05, "neighbours_at_the_top_Å": "O 1.69, O 1.71, O 1.91, O 2.00", "next_site_eV": 1.1, "neighbours_there_Å": "O 1.68, O 1.72, O 1.86, O 1.86", "guest_moves_Å": 2.2, "film's_largest_move_Å": 1.5}, {"top_eV": 3.82, "neighbours_at_the_top_Å": "O 1.75, O 1.82, O 1.89, O 1.99", "next_site_eV": 2.17, "neighbours_there_Å": "O 1.75, O 1.89, O 2.09, O 2.46", "guest_moves_Å": 3.8, "film's_largest_move_Å": 2.6, "lesser_sites_passed": 3}, {"top_eV": 3.83, "neighbours_at_the_top_Å": "O 1.76, O 2.04, O 2.40", "next_site_eV": 1.5, "neighbours_there_Å": "O 1.72, O 1.81, O 2.21", "guest_moves_Å": 2.9, "film's_largest_move_Å": 2.5, "lesser_sites_passed": 3}], "film's_bonds_changed_at_the_end": {"broken": {"Si–O": 3, "B–O": 1}, "made": {"Si–O": 3, "B–O": 2, "P–O": 1}}, "lasting_change_in_the_film_eV": 5.87}}, "cell 2": {"search": "7 paths that a learned potential proposed, 358 pulls (56 of them drawing together atoms of the film that had lost a bond) and 33 bands met 198 sites and 34 converged saddles, in 25,785 force calls, of which the last 7,511 gained little or nothing.", "barrier_eV": {"r²SCAN": 5.79, "r²SCAN+rVV10": 5.7, "PBEsol": 5.07, "HSE06": 5.64, "DD-PBE0": 5.89}, "r²SCAN": {"lowest_site": {"film's_bonds_changed": {"broken": {"P–O": 3}, "made": {"P–O": 1}}, "neighbours_Å": "O 1.72, O 1.73, O 1.73, O 1.80", "guest's_Bader_charge_e": 2.6, "cell's_moment_μB": 1.0, "guest's_Hirshfeld_moment_μB": 0.02, "highest_filled_level": {"over_the_film's_valence_edge_eV": 2.87, "share_on_the_guest": 0.01}, "lowest_empty_level": {"over_the_film's_valence_edge_eV": 4.97, "share_on_the_guest": 0.01}, "film's_strain_energy_eV": 10.93, "atoms_within_3.6_Å_of_the_guest_xyz": "O 1.02 1.30 0.45; O 1.10 -1.27 -0.39; O -1.18 0.36 -1.21; O -0.83 -0.83 1.36; P -0.55 -2.33 1.69; Si -2.31 -0.48 -1.93; Si 2.58 1.50 0.63; Si 1.87 -2.33 -1.22; O -1.12 -3.12 0.15; O 3.53 0.20 0.25"}, "highest_top": {"distance_from_the_lowest_site_Å": 4.9, "film's_bonds_changed_since_then": {"broken": {"P–O": 1}, "made": {"P–O": 3}}, "neighbours_Å": "O 2.13", "guest's_Bader_charge_e": 0.6, "cell's_moment_μB": 1.0, "guest's_Hirshfeld_moment_μB": 0.46, "highest_filled_level": {"over_the_film's_valence_edge_eV": 3.87, "share_on_the_guest": 0.48}, "lowest_empty_level": {"over_the_film's_valence_edge_eV": 5.55, "share_on_the_guest": 0.45}, "film's_strain_energy_eV": 1.22, "atoms_within_3.6_Å_of_the_guest_xyz": "O -1.44 1.55 0.22; O 0.25 -2.54 -0.36; Si -1.05 1.61 1.87; O 2.77 -0.47 -0.75; O -1.95 -1.69 -1.51; O 2.57 1.08 1.25; O 0.39 2.39 2.04; Si -2.06 2.11 -1.18; O -2.62 0.83 -1.96; Si -0.92 -2.94 -1.44; O -1.26 0.63 3.17; O -0.87 2.79 -2.04"}, "hops": [{"top_eV": 3.92, "neighbours_at_the_top_Å": "O 1.71, O 1.72, O 1.79, Si 2.74", "next_site_eV": 3.16, "neighbours_there_Å": "O 1.72, O 1.82, O 1.94, Si 2.52", "guest_moves_Å": 0.4, "film's_largest_move_Å": 2.8, "lesser_sites_passed": 1}, {"top_eV": 4.44, "neighbours_at_the_top_Å": "O 1.73, O 1.81, Si 2.51", "next_site_eV": 3.63, "neighbours_there_Å": "O 1.76, O 1.86, Si 2.54", "guest_moves_Å": 0.9, "film's_largest_move_Å": 1.9}, {"top_eV": 5.04, "neighbours_at_the_top_Å": "O 1.82, O 1.89, Si 2.54", "next_site_eV": 3.98, "neighbours_there_Å": "O 1.77, O 1.88, Si 2.38", "guest_moves_Å": 2.0, "film's_largest_move_Å": 3.1, "lesser_sites_passed": 1}, {"top_eV": 5.5, "neighbours_at_the_top_Å": "O 1.88, Si 2.41", "next_site_eV": 3.7, "neighbours_there_Å": "O 1.74, O 1.90, Si 2.39", "guest_moves_Å": 1.5, "film's_largest_move_Å": 1.7}, {"top_eV": 5.79, "neighbours_at_the_top_Å": "O 2.13", "next_site_eV": 4.67, "neighbours_there_Å": "O 1.74, O 2.01, Si 2.40", "guest_moves_Å": 5.3, "film's_largest_move_Å": 2.1, "lesser_sites_passed": 7}, {"top_eV": 5.67, "neighbours_at_the_top_Å": "O 2.04, O 2.20, O 2.27, Si 2.40", "next_site_eV": 4.64, "neighbours_there_Å": "O 1.76, O 2.12, Si 2.39", "guest_moves_Å": 3.5, "film's_largest_move_Å": 1.2, "lesser_sites_passed": 4}], "film's_bonds_changed_at_the_end": {"broken": {"Si–O": 1, "P–O": 1}, "made": {"P–O": 3}}, "lasting_change_in_the_film_eV": -4.87}}}, "doubts": ["Some of these results are doubtful; see the notes after them."], "notes_on_the_results": {"doubts": ["At the highest top in cell 1, in r²SCAN, r²SCAN+rVV10, PBEsol and HSE06, an electron lies in the film, away from the guest.", "At the highest top in cell 1, in DD-PBE0, much of the spin lies in the film, away from the guest.", "In cell 1 the guest leaves the film damaged, so a lower way probably exists, which may be a collective one."]}, "run_times": ["further relaxations at one charge, in r²SCAN at the searches' cutoff, in our DFT code, 2 runs (114 atoms): 116 to 151 s each on one H200.", "a stretch of the search for hops, in r²SCAN at the searches' cutoff, in our DFT code, 6 runs (114 atoms): 809 to 2,983 s each on one H200.", "searches for saddles and their ends with a learned potential, and not DFT, 4 runs (114 atoms): 836 to 950 s each on one shared H100.", "saddles from proposed paths, in r²SCAN at the searches' cutoff, in our DFT code, 2 runs (114 atoms): 484 to 584 s each on one H200.", "bands that could complete a lower chain, in r²SCAN at the searches' cutoff, in our DFT code, 2 runs (114 atoms): 81 to 113 s each on one H100.", "a stretch of the search for hops, in r²SCAN at the searches' cutoff, in our DFT code (114 atoms): 919 s on one H100.", "single points in r²SCAN, with the search for lower states, in our DFT code, 8 runs (113 to 114 atoms): 54 to 967 s each on 8 vCPUs (AMD EPYC, AMD EPYC 9755, Intel Xeon Platinum 8488C).", "single points in r²SCAN, then r²SCAN+rVV10, then PBEsol, with the search for lower states, in our DFT code, 6 runs (114 atoms): 167 to 420 s each on 8 vCPUs (AMD EPYC, AMD EPYC 9755).", "single points in HSE06, then DD-PBE0, with the search for lower states, in our DFT code, 4 runs (114 atoms): 23 to 31 s each on one H200.", "single points in HSE06, then DD-PBE0, with the search for lower states, in our DFT code, 2 runs (114 atoms): 38 to 46 s each on one H100.", "relaxations of the film with the guest taken out, in r²SCAN at the searches' cutoff, in our DFT code, 2 runs (113 atoms): 560 to 605 s each on 4 vCPUs (AMD EPYC, AMD EPYC 9755)."]}